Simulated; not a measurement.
{"material": "amorphous Sb₂₁Si₁₈S₆₁", "nominal_atomic_percent": {"S": 61.0, "Sb": 21.0, "Si": 18.0}, "how_its_cells_were_made": "A learned potential (a NEP) cooled 6 melts of about 100 atoms (starting temperature 1200 K) at 0.7 K/ps, under 0.3 GPa, and another, PET-MAD, annealed them. VASP, in r²SCAN+rVV10 without spin, then relaxed each glass's atoms and volume at 0 K. The melts were cooled under a load, which was chosen to bring six trial glasses near their measured densities. So fast a quench leaves more disorder than a real glass has, and the composition may really crystallise or unmix.", "cell": "Number 2 of 6. One cell's values scatter about the glass's.", "atoms_in_the_cell": {"S": 62, "Sb": 22, "Si": 18}, "structure": {"method": "A learned potential's quench, last relaxed in r²SCAN+rVV10 by our DFT code.", "cubic_cell_side_angstrom": 14.301, "positions_angstrom": {"S": [[8.07, 12.29, 5.47], [2.11, 1.36, 4.93], [12.71, 6.82, 2.97], [8.08, 9.56, 2.75], [8.07, 1.0, 12.86], [2.43, 6.97, 2.95], [5.29, 8.36, 1.17], [2.05, 9.62, 14.21], [8.39, 8.16, 14.08], [1.84, 3.27, 7.61], [10.65, 14.08, 3.55], [1.68, 7.79, 11.2], [1.3, 6.29, 6.17], [13.52, 10.92, 13.25], [6.99, 11.24, 14.06], [13.39, 5.3, 11.37], [11.06, 2.84, 12.28], [9.21, 5.51, 7.75], [12.31, 3.17, 8.65], [2.28, 4.25, 12.26], [5.4, 12.44, 8.39], [9.37, 9.12, 8.25], [4.78, 9.41, 11.83], [7.68, 1.4, 4.67], [11.02, 4.13, 4.76], [0.45, 6.52, 0.09], [13.38, 13.46, 8.17], [10.62, 9.57, 11.81], [12.14, 6.95, 8.32], [4.47, 8.0, 5.54], [8.15, 4.19, 13.49], [5.02, 1.63, 7.24], [8.74, 6.68, 10.98], [8.43, 3.18, 10.02], [11.45, 6.83, 13.92], [10.17, 12.22, 9.32], [12.04, 13.91, 14.12], [2.42, 14.25, 8.18], [2.05, 12.49, 3.48], [2.87, 9.1, 8.43], [5.34, 6.23, 11.6], [6.3, 8.16, 8.52], [5.93, 2.19, 1.15], [4.01, 5.74, 8.24], [5.05, 0.61, 10.6], [12.39, 4.02, 1.42], [14.08, 0.77, 2.39], [2.81, 3.6, 1.39], [10.27, 0.37, 6.98], [1.27, 13.32, 0.15], [4.0, 4.38, 4.96], [10.13, 7.7, 5.34], [4.97, 13.16, 4.84], [14.28, 2.12, 13.34], [9.43, 5.86, 2.35], [13.34, 11.58, 2.32], [7.46, 13.55, 2.26], [1.26, 9.46, 5.02], [9.45, 2.19, 1.59], [11.35, 11.72, 5.98], [0.76, 11.17, 10.27], [10.33, 11.27, 0.68]], "Sb": [[13.47, 7.51, 12.51], [8.27, 8.96, 11.6], [11.04, 5.0, 9.64], [1.37, 5.47, 10.36], [0.09, 0.91, 11.17], [13.18, 12.43, 11.3], [2.6, 10.8, 6.66], [9.0, 5.57, 4.83], [3.37, 7.82, 13.06], [3.55, 0.16, 3.31], [4.73, 3.95, 12.16], [5.0, 4.47, 0.75], [6.05, 12.66, 10.79], [10.18, 8.92, 1.53], [4.86, 12.36, 0.29], [11.62, 1.47, 10.32], [1.98, 4.58, 3.47], [6.89, 5.86, 9.58], [3.61, 10.1, 1.73], [14.24, 11.09, 7.98], [11.28, 9.99, 9.49], [3.66, 11.55, 12.08]], "Si": [[11.33, 12.99, 7.72], [9.99, 13.25, 5.39], [4.4, 7.81, 7.67], [2.93, 1.56, 6.88], [12.33, 11.86, 0.43], [7.07, 9.47, 0.91], [2.85, 4.89, 6.65], [13.97, 0.47, 0.25], [12.9, 6.06, 0.97], [0.54, 13.08, 2.14], [8.83, 0.73, 2.96], [4.52, 0.05, 8.63], [8.92, 2.81, 11.98], [10.26, 7.34, 7.43], [7.81, 2.34, 0.2], [6.96, 13.7, 4.34], [2.41, 7.69, 4.95], [11.36, 5.13, 2.94]]}}, "density": {"method": "The volume that VASP's r²SCAN+rVV10 gave after the learned potential's quench.", "known_error": "It was about 4% under the measured density in 32 chalcogenide glasses and films.", "g_per_cm3": 2.94}, "thermal_conductivity": {"method": "Calculated by the harmonic theory of Allen and Feldman, in r²SCAN+rVV10 without spin, by our plane-wave PAW DFT code. That relaxed the cell's atoms again at its volume, to 0.003 eV/Å, and found its force constants by perturbation theory, at 300 eV and Γ. They were interpolated to 4×4×4 wavevectors, with the long-ranged forces of the Born charges. A mode's diffusivity sums its couplings to the others by the heat flux, and we gave that sum's delta function a Gaussian's standard deviation of 0.62 meV, which is four spacings of the lower half of the modes. The modes have Bose–Einstein statistics, and the structure is frozen at every temperature. Anharmonicity, the long free paths of sound waves, any electrons' heat and a film's interfaces are left out.", "known_error": "It usually reads low, and it failed its check on changes. For about 35 chalcogenide glasses and films at room temperature, it gave a median of about 0.75 of the measured value, and 0.6 to 1.15 for eight in ten. Most bulk selenides read about 0.7, as did Ge₂Sb₂Te₅, the best-measured film, while one laboratory's films and two Te-rich glasses mostly read high. It followed the changes among bulk Ge–Ga–Se glasses, but among like tellurides it did worse than assuming none. Other temperatures are unchecked, and many such glasses soften or crystallise below 600 K.", "at_300_k_w_per_m_k": 0.154, "along_x_y_and_z_at_300_k_w_per_m_k": [0.157, 0.134, 0.171], "by_temperature_w_per_m_k": {"100 K": 0.125, "150 K": 0.138, "200 K": 0.146, "250 K": 0.151, "300 K": 0.154, "400 K": 0.158, "500 K": 0.16, "600 K": 0.161}}, "dielectric_response": {"method": "Perturbation theory in r²SCAN+rVV10 by our DFT code, on one shifted k-point, with the ions' part from the harmonic modes at Γ. One soft mode can dominate that part in a cell.", "known_error": "These weren't checked against measurements, and defect levels in a quenched cell's gap can inflate them. In 99 chalcogenide cells the electronic constant was a median 6% above that of a method in VASP, and the static one 9%.", "electronic_dielectric_constant": 5.35, "static_dielectric_constant": 12.1, "mean_born_charges_e": {"S": -1.51, "Sb": 2.19, "Si": 2.54}}, "run_times": ["r²SCAN+rVV10 relaxation, perturbation theory with a field and Allen–Feldman sums in our DFT code (102 atoms): 493 s on 16 vCPUs (AMD EPYC)."]}